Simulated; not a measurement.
{"material": "amorphous SiO₂/largely crystalline HfO₂ with an oxide layer of 75% Al and 25% Ti", "family": "dipole layers between amorphous silica and largely crystalline hafnia", "design": {"dopant": "Al", "codopant": "Ti", "share": 25}, "added_cations_1e14_per_cm2": {"Al": 5.44, "Ti": 1.81}, "method": "Learned potentials made this structure. NEP89 quenched the two films, and PET-MAD relaxed them, and then, with every mass set to 25 u, melted the middle of the stack at 5000 K, held it at 3200 K for 4.5 ps, cooled it to 1400 K in 9 ps and then to 100 K, and relaxed it. r²SCAN at 500 eV (PAW, Γ point, dipole correction) then relaxed it for up to 12 steps, towards 0.12 eV/Å. Atoms tagged 0 stayed where the potentials put them, and those tagged 2 moved as one body. The undoped stacks' and crystalline oxides' values were calculated beforehand in the DFT code, with the same PAW files. A threshold shift is the vacuum step of a blank, which is the same stack with a layer of HfO₂, less this stack's.", "check_against_measurements": "This method missed its check: for six elements, differences between mean shifts were 0.32 V off, where 0.25 was allowed and predicting no change gives 0.44. That supports a large change's direction, and not its size. The other quantities are unchecked. Measured with Al alone, in other stacks: +40 mV for each 10¹⁴/cm² (Suarez-Segovia et al., IEEE Electron Device Letters), and +0.12 V for 0.56 nm of its oxide (Zheng et al., IEEE Transactions on Electron Devices, 2022). Measured with Ti alone, in other stacks: about +0.25 V for 1 nm of its oxide (Maeng et al., Applied Physics Letters 96, 082905, 2010).", "limits": "There is no silicon channel, gate metal or fixed charge, and the layer was put at the interface by hand. The potentials have no explicit long-range electrostatics. PET-MAD's energies favour large dipoles more than r²SCAN's do, so it probably exaggerates differences between layers. The slab's free faces can set its gap. The melt's height is fixed by an assumed volume for each oxide, which the added thickness mostly repeats.", "note": "This is one small glass. Its step scatters from glass to glass by 0.6 to 1.2 V, depending on the layer, so only the mean of many is a prediction. A state's shares are as the DFT code divides it among the atoms, and another division would give other shares.", "zero_of_the_shifts": "The blank only adds HfO₂ to HfO₂, which should shift nothing, yet its vacuum step lies 0.26 ± 0.05 V from that of the stack with no layer, for an unknown cause. So the zero of these shifts is unsure by about that much, and those from the blank were mostly more negative than the measured ones.", "threshold_shift_of_all_cells_V": {"mean": 0.167, "standard_error": 0.069, "cells": 128, "mean_from_the_stack_with_no_layer": 0.431}, "r2SCAN": {"vacuum_step_hafnia_less_silica_eV": -1.021, "slab_gap_eV": 2.949, "highest_filled_state_shares": {"O": 0.95, "Si": 0.02, "Hf": 0.01, "Al": 0.02, "Ti": 0.0}, "lowest_empty_state_shares": {"O": 0.2, "Si": 0.01, "Hf": 0.01, "Al": 0.02, "Ti": 0.77}, "threshold_shift_V": -0.209, "largest_force_left_eV_per_angstrom": 0.636, "dopants": {"Al": {"effective_coordination_number": 4.21, "oxygen_bond_angstrom": 1.796, "share_of_its_oxygens_on_Si": 0.45, "share_of_its_oxygens_on_Hf": 0.45}, "Ti": {"effective_coordination_number": 4.31, "oxygen_bond_angstrom": 1.87, "share_of_its_oxygens_on_Si": 0.3, "share_of_its_oxygens_on_Hf": 0.6}}, "Si_O_Si_bridges": 41, "oxygens_on_one_Si": 14, "O_O_bonds": 0}, "structure_from_the_learned_potentials": {"cell_angstrom": [10.5, 10.5, 29.0], "elements": "O Si O O Si Si O O O O O Si O Si O Si O O Si O O O O Si Si O Si O Si O Si O O O Si Si O O Si O O O Si O Si O Si Si Si O O O Si Si O O O Si O O O O O O O Si O O O O O O O O O Hf Hf O O O O O O O O Hf O O O O O O O Hf O O O O O O Hf Hf O O O O Hf O Hf Hf O O O Hf Hf O O O O Hf O O O Hf O Hf O O O Hf Hf Hf O Hf O Hf O Hf Hf Hf Hf O O Hf Al Al O O Al O O Ti Al O O O Ti O Al Al O O O O O", "tags": "100000110010011000101101101111001010101110010001001100001110001000001010212211122222122112221212211112211111122111121221112122222222221111221111111111111111111111111", "positions_angstrom": [[8.288, 10.037, 9.887], [5.124, 1.172, 6.478], [5.323, 3.706, 8.816], [8.865, 1.651, 6.181], [7.66, 2.62, 6.7], [10.136, 1.412, 7.151], [7.928, 0.614, 12.375], [3.916, 0.504, 10.642], [8.237, 4.099, 6.447], [4.528, 6.225, 8.822], [2.306, 0.978, 12.658], [8.641, 9.618, 8.308], [7.549, 8.554, 5.456], [3.972, 0.793, 12.256], [4.565, 2.259, 12.55], [0.167, 6.698, 8.842], [8.772, 8.165, 7.606], [3.753, 8.69, 9.283], [3.004, 10.057, 9.665], [9.89, 0.076, 8.029], [9.985, 6.186, 12.755], [4.569, 10.168, 13.172], [0.75, 8.021, 8.046], [0.5, 7.008, 11.786], [1.189, 0.415, 11.521], [2.434, 0.303, 8.342], [5.692, 6.85, 11.769], [7.024, 6.598, 12.591], [1.916, 4.438, 11.072], [3.097, 4.161, 10.009], [5.025, 7.752, 8.866], [9.002, 6.321, 5.637], [6.457, 1.582, 10.423], [10.246, 2.674, 8.18], [9.047, 10.107, 13.07], [6.013, 2.256, 9.013], [10.411, 0.241, 12.418], [3.163, 4.462, 7.419], [10.397, 2.597, 9.844], [0.444, 3.992, 10.508], [4.493, 7.461, 12.803], [3.552, 1.296, 6.098], [1.809, 5.321, 7.116], [2.41, 4.018, 12.54], [9.44, 5.14, 6.666], [1.423, 5.681, 8.669], [2.34, 0.419, 6.732], [3.01, 5.912, 18.438], [8.935, 7.883, 5.997], [7.305, 10.165, 7.583], [1.765, 9.672, 10.663], [9.42, 7.51, 14.877], [4.047, 4.688, 8.81], [1.264, 8.144, 6.497], [5.156, 1.198, 8.116], [0.493, 4.634, 6.396], [5.876, 7.646, 10.319], [7.927, 0.908, 10.767], [9.014, 2.094, 10.487], [9.471, 5.82, 8.143], [0.996, 1.225, 6.326], [10.416, 8.448, 5.593], [1.026, 8.168, 12.76], [2.024, 6.709, 6.25], [6.22, 2.295, 5.988], [6.49, 9.203, 6.535], [7.465, 2.416, 8.304], [5.609, 8.139, 7.391], [10.329, 7.202, 10.32], [2.268, 9.375, 6.209], [1.026, 1.562, 10.384], [5.518, 10.246, 5.8], [4.417, 5.03, 23.494], [3.332, 1.553, 18.907], [6.902, 10.279, 21.726], [8.377, 3.279, 23.113], [10.055, 6.839, 19.386], [5.638, 8.676, 19.928], [9.715, 7.146, 17.397], [1.652, 3.276, 21.727], [4.419, 8.528, 23.49], [6.899, 3.28, 21.731], [9.624, 3.288, 21.526], [4.42, 1.529, 23.491], [3.854, 8.502, 15.545], [5.787, 5.03, 22.021], [4.377, 10.281, 21.534], [9.34, 10.181, 14.686], [1.918, 6.118, 11.429], [1.652, 6.776, 21.73], [1.977, 1.524, 23.541], [9.672, 1.531, 23.479], [5.685, 1.421, 19.871], [0.538, 5.026, 22.012], [0.037, 10.008, 17.719], [7.231, 8.53, 23.542], [1.976, 5.024, 23.542], [1.059, 8.426, 15.759], [8.12, 5.036, 15.208], [2.994, 5.974, 16.75], [1.641, 0.812, 17.999], [0.541, 8.525, 22.01], [4.373, 6.781, 21.535], [5.686, 4.97, 19.928], [0.269, 8.668, 19.951], [2.31, 3.542, 15.431], [6.892, 1.475, 17.666], [1.686, 6.849, 18.613], [1.474, 2.185, 14.434], [0.542, 1.525, 22.009], [7.232, 1.528, 23.541], [1.58, 1.106, 16.073], [0.484, 1.768, 19.46], [9.222, 9.899, 19.327], [4.594, 3.252, 19.37], [1.977, 8.527, 23.541], [8.712, 8.66, 12.551], [6.901, 6.779, 21.731], [1.654, 10.276, 21.724], [8.374, 5.766, 17.042], [5.791, 3.075, 17.804], [8.251, 8.243, 19.55], [9.67, 5.031, 23.487], [9.632, 3.266, 19.315], [9.672, 8.527, 23.482], [8.378, 6.777, 23.114], [4.372, 3.284, 21.536], [9.624, 6.78, 21.525], [7.23, 5.029, 23.544], [3.122, 3.275, 23.12], [8.378, 10.277, 23.111], [5.789, 1.528, 22.019], [9.628, 10.28, 21.525], [3.124, 10.275, 23.117], [2.86, 9.644, 18.249], [8.281, 3.201, 14.63], [8.177, 9.575, 17.147], [6.325, 6.835, 19.304], [3.124, 6.775, 23.12], [5.79, 8.529, 22.019], [4.541, 10.3, 19.34], [3.032, 4.41, 18.946], [0.182, 4.93, 19.891], [2.621, 8.102, 16.935], [6.596, 8.853, 16.66], [0.692, 7.392, 14.325], [9.269, 3.932, 17.517], [10.154, 2.747, 14.191], [2.953, 5.091, 15.283], [4.299, 6.883, 18.603], [4.328, 4.965, 14.14], [9.668, 9.071, 16.128], [4.888, 8.756, 14.15], [8.157, 5.701, 19.095], [4.892, 5.368, 11.642], [6.878, 3.515, 13.226], [5.216, 3.902, 12.877], [5.728, 10.231, 17.616], [8.524, 7.118, 13.325], [3.266, 5.958, 12.861], [8.39, 1.438, 19.016], [7.567, 1.922, 15.902], [2.097, 6.253, 14.238], [6.754, 7.153, 17.323], [6.433, 8.757, 14.947]]}, "structure_after_r2SCAN": {"cell_angstrom": [10.5, 10.5, 29.0], "elements": "O Si O O Si Si O O O O O Si O Si O Si O O Si O O O O Si Si O Si O Si O Si O O O Si Si O O Si O O O Si O Si O Si Si Si O O O Si Si O O O Si O O O O O O O Si O O O O O O O O O Hf Hf O O O O O O O O Hf O O O O O O O Hf O O O O O O Hf Hf O O O O Hf O Hf Hf O O O Hf Hf O O O O Hf O O O Hf O Hf O O O Hf Hf Hf O Hf O Hf O Hf Hf Hf Hf O O Hf Al Al O O Al O O Ti Al O O O Ti O Al Al O O O O O", "tags": "100000110010011000101101101111001010101110010001001100001110001000001010212211122222122112221212211112211111122111121221112122222222221111221111111111111111111111111", "positions_angstrom": [[8.284, 10.011, 9.875], [5.124, 1.172, 6.478], [5.323, 3.706, 8.816], [8.865, 1.651, 6.181], [7.66, 2.62, 6.7], [10.136, 1.412, 7.151], [7.872, 0.466, 12.319], [3.908, 0.584, 10.546], [8.237, 4.099, 6.447], [4.528, 6.225, 8.822], [2.278, 0.966, 12.559], [8.641, 9.618, 8.308], [7.549, 8.554, 5.456], [3.929, 0.942, 12.138], [4.491, 2.439, 12.39], [0.167, 6.698, 8.842], [8.772, 8.165, 7.606], [3.753, 8.69, 9.283], [3.017, 10.067, 9.642], [9.89, 0.076, 8.029], [10.006, 6.014, 12.668], [4.63, 10.383, 13.039], [0.75, 8.021, 8.046], [0.492, 6.891, 11.77], [1.155, 0.386, 11.451], [2.434, 0.303, 8.342], [5.797, 6.903, 11.632], [7.11, 6.457, 12.341], [1.854, 4.35, 11.043], [3.098, 4.141, 10.024], [5.025, 7.752, 8.866], [9.002, 6.321, 5.637], [6.45, 1.575, 10.418], [10.246, 2.674, 8.18], [9.003, 9.971, 12.985], [6.013, 2.256, 9.013], [10.333, 0.084, 12.228], [3.163, 4.462, 7.419], [10.349, 2.598, 9.832], [0.385, 4.028, 10.398], [4.687, 7.654, 12.68], [3.552, 1.296, 6.098], [1.809, 5.321, 7.116], [2.043, 3.646, 12.455], [9.44, 5.14, 6.666], [1.423, 5.681, 8.669], [2.34, 0.419, 6.732], [3.087, 6.186, 18.184], [8.935, 7.883, 5.997], [7.305, 10.165, 7.583], [1.779, 9.664, 10.608], [9.628, 7.446, 14.84], [4.047, 4.688, 8.81], [1.264, 8.144, 6.497], [5.156, 1.198, 8.116], [0.493, 4.634, 6.396], [5.975, 7.71, 10.211], [7.911, 0.873, 10.759], [8.973, 2.084, 10.486], [9.471, 5.82, 8.143], [0.996, 1.225, 6.326], [10.416, 8.448, 5.593], [1.005, 8.146, 12.618], [2.024, 6.709, 6.25], [6.22, 2.295, 5.988], [6.49, 9.203, 6.535], [7.465, 2.416, 8.304], [5.609, 8.139, 7.391], [10.35, 7.169, 10.317], [2.268, 9.375, 6.209], [0.983, 1.568, 10.353], [5.518, 10.246, 5.8], [4.486, 5.311, 23.09], [3.455, 1.861, 18.505], [6.97, 10.56, 21.323], [8.445, 3.56, 22.71], [10.154, 7.113, 19.055], [5.701, 8.95, 19.532], [9.789, 7.74, 17.182], [1.721, 3.557, 21.324], [4.488, 8.809, 23.087], [6.968, 3.561, 21.327], [9.693, 3.569, 21.122], [4.489, 1.81, 23.088], [4.116, 8.68, 15.34], [5.856, 5.311, 21.617], [4.446, 10.562, 21.13], [9.443, 10.212, 14.55], [1.96, 6.006, 11.468], [1.721, 7.057, 21.326], [2.046, 1.805, 23.138], [9.74, 1.812, 23.076], [5.784, 1.693, 19.477], [0.607, 5.307, 21.609], [0.13, 10.424, 17.44], [7.3, 8.811, 23.138], [2.045, 5.305, 23.139], [1.246, 8.68, 15.584], [8.031, 5.58, 14.697], [3.072, 6.163, 16.513], [1.793, 1.188, 17.517], [0.61, 8.806, 21.607], [4.442, 7.062, 21.132], [5.833, 5.261, 19.511], [0.315, 8.974, 19.564], [2.022, 3.802, 15.37], [6.944, 1.714, 17.426], [1.756, 7.115, 18.333], [1.431, 2.497, 14.092], [0.611, 1.806, 21.606], [7.301, 1.809, 23.137], [1.847, 1.186, 15.595], [0.607, 2.358, 18.72], [9.23, 10.155, 19.015], [4.693, 3.537, 18.982], [2.046, 8.808, 23.138], [8.688, 8.472, 12.635], [6.97, 7.06, 21.328], [1.723, 10.558, 21.321], [8.53, 6.313, 16.488], [5.838, 3.331, 17.387], [8.266, 8.495, 19.294], [9.739, 5.312, 23.083], [9.637, 3.669, 18.738], [9.741, 8.808, 23.078], [8.446, 7.058, 22.711], [4.441, 3.565, 21.132], [9.693, 7.061, 21.122], [7.299, 5.31, 23.14], [3.191, 3.556, 22.716], [8.447, 10.558, 22.708], [5.858, 1.809, 21.616], [9.696, 10.561, 21.122], [3.193, 10.556, 22.714], [2.916, 9.946, 17.944], [8.401, 3.536, 14.768], [8.244, 9.948, 16.992], [6.464, 7.126, 18.919], [3.193, 7.056, 22.716], [5.859, 8.81, 21.616], [4.588, 10.569, 18.982], [3.122, 4.717, 18.754], [0.24, 5.191, 19.463], [2.862, 8.347, 16.707], [6.721, 9.222, 16.354], [0.826, 7.58, 14.259], [9.167, 4.239, 16.762], [10.038, 2.833, 14.011], [2.908, 5.206, 15.114], [4.352, 7.224, 18.239], [4.242, 5.004, 13.941], [9.885, 9.365, 16.08], [5.093, 8.995, 13.937], [8.355, 5.967, 18.553], [4.822, 5.535, 11.545], [6.872, 3.578, 13.356], [5.303, 4.004, 12.756], [5.755, 10.511, 17.258], [8.547, 6.84, 13.354], [3.438, 6.264, 12.738], [8.503, 1.794, 18.718], [7.605, 1.996, 15.642], [2.221, 6.463, 14.073], [6.877, 7.505, 16.946], [6.66, 9.079, 14.649]]}, "run_times": ["melt and quench of 2 cells with the learned potential PET-MAD, 64 runs (165 atoms): 2,324 to 6,083 s each on 4 vCPUs (AMD EPYC, Intel Xeon).", "r²SCAN relaxation, 128 runs (165 atoms): 109 to 715 s each on 16 vCPUs (AMD EPYC, Intel Xeon).", "HSE06 single point, 4 runs (165 atoms): 461 to 932 s each on 16 vCPUs (AMD EPYC, Intel Xeon)."]}